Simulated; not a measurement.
{"formula": "Fe6IrPt", "space_group": "P4/mmm", "property": "plasma frequency and Fermi velocity", "method": {"name": "r²SCAN", "program": "The DFT code and BoltzTraP2 26.3.1", "known_error": "In our tests on 28 metals, its plasma frequencies missed the measured ones by 13% in the median and were mostly too high, most of all in the magnets Fe and FeSn, at 1.7 and 2.6 times the measured."}, "notes": ["BoltzTraP2 interpolated the bands from 200 irreducible k-points. The sums over the Fermi surface are at 300 K, without spin–orbit coupling. The plasma frequency is Drude's, unscreened. All electrons are taken to have one mean free path λ, which isn't calculated. Correlations that make electrons heavier are left out.", "These are the figures of the magnetic order that is given, and can change much with that order.", "The remaining notes are on the crystal's structure and ground state.", "r²SCAN puts the magnetic metals Cr, Fe and Co too low in energy beside many of their compounds, so one that has been made can seem unstable, most of all where that element is among its competing phases.", "The magnetic orders were compared without spin–orbit coupling, which is strong on Ir, and can change which is lowest.", "r²SCAN can give a metal moments that are too large, or that the real one lacks, and can choose the wrong order."], "structure": {"cell": {"a": 5.902, "c": 2.958}, "sites": [["Fe", "2e", 0, 0.5, 0.5], ["Fe", "4j", 0.2481, 0.2481, 0], ["Ir", "1b", 0, 0, 0.5], ["Pt", "1d", 0.5, 0.5, 0.5]], "relaxed_in": "r²SCAN", "starting_structure": "a calculated one from the Alexandria database"}, "values": {"plasma_frequency_eV": 5.47, "rms_fermi_velocity_1e5_m_per_s": 5.13, "resistivity_times_mean_free_path_1e-16_ohm_m2": 11.4, "lowest_plasma_frequency_eV": 5.36, "highest_plasma_frequency_eV": 5.68, "resistivity_times_mean_free_path_along_best_axis_1e-16_ohm_m2": 9.4, "resistivity_times_mean_free_path_along_worst_axis_1e-16_ohm_m2": 12.8, "spin_polarisation_of_current_percent": 65}, "ground_state": {"method": "r²SCAN", "program": "dft", "energy_above_hull_meV_per_atom": 19, "magnetic_order": "ferromagnetic"}, "notes_on_the_results": {"notes": ["The plasma frequency is 5.36 eV in the ab plane and 5.68 along c, with a root mean square of 5.47.", "The resistivity times λ is 12.8 × 10⁻¹⁶ Ω m² in the ab plane and 9.40 along c, with a harmonic mean of 11.4.", "The mean plasma frequency is 4.97 eV for the majority spin and 2.28 eV for the minority spin, which add in squares. In these sums the two spins have 0.12 and 0.44 states per eV and atom, with root-mean-square velocities of 10.2 and 2.41 × 10⁵ m/s. With one relaxation time, the current's spin polarisation is 65%, in favour of the majority spin."]}, "run_times": {"this_property": ["r²SCAN single point with band energies, 3 runs (8 atoms, 792 k-points, spin-polarised): from 12 s (bands at 90 k-points) to 20 s (bands at 320 k-points) on 16 vCPUs (AMD EPYC), summing to 49 s.", "BoltzTraP2, band interpolation and Boltzmann transport, 2 runs (8 atoms, 15 bands): 27 s (200 irreducible k-points) and 28 s (90 irreducible k-points) on 4 vCPUs (AMD EPYC).", "Together these used 17 vCPU-minutes."]}}